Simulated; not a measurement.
{"formula": "RbNaAt2", "space_group": "R-3m", "property": "refractive index and optical absorption", "method": {"name": "r²SCAN with spin–orbit coupling, by independent particles, with the shift that would give HSE06's gap without the coupling, and without excitons, local fields or phonons", "program": "dft", "known_error": "In our tests it missed 15 measured gaps of compounds of Tl, Pb or Bi by 0.4 eV on average, mostly too low, and eight refractive indices were 4% too high."}, "notes": ["Each transition is smeared by 0.1 eV, which limits how well an onset is placed.", "The onsets rest on HSE06's gap, which is too narrow in such halides, and leave out excitons, which lower a real edge and so take back part of that error. In our tests on five, that gap lay from 1.5 eV under the measured edge of absorption to 0.3 above it.", "The remaining notes are on the crystal's structure and ground state.", "Nearly all the compounds of At from which the hull is built are copies of like elements' compounds, so a missing competing phase is likelier than usual.", "Spin–orbit coupling, left out unless a result names it, is strong in At. In our r²SCAN tests it raised four astatides' formation energies by 0.2 eV per At atom, lowered KAtF₄'s by as much, and narrowed the astatides' gaps by up to 0.9 eV.", "The gap in r²SCAN+rVV10 is typically 20 to 30% too narrow, by our tests.", "With spin–orbit coupling a gap in r²SCAN+rVV10 is usually too narrow, so it needn't be nearer the real one than the gap without."], "values": {"refractive_index_at_long_wavelengths": 1.92, "electronic_permittivity": 3.68, "refractive_index_at_589_nm": 2.02, "refractive_index_at_589_nm_by_polarisation": {"across c": 2.01, "along c": 2.02}, "birefringence_at_long_wavelengths": 0.008, "birefringence_at_589_nm": 0.01, "abbe_number": 10, "onset_of_direct_absorption_at_1_per_μm_eV": 2.78, "onset_above_band_gap_eV": 0.02, "onset_of_direct_absorption_at_10_per_μm_eV": 4.1, "direct_absorption_at_589_nm_per_μm": 0, "efficiency_of_an_ideal_solar_cell_0.5_μm_thick_by_direct_absorption_percent": 7.2}, "structure": {"cell": {"a": 4.915, "c": 24.844}, "sites": [["Rb", "3a", 0, 0, 0], ["Na", "3b", 0, 0, 0.5], ["At", "6c", 0, 0, 0.2384]], "relaxed_in": "r²SCAN+rVV10", "starting_structure": "a guess, made by putting other elements into another crystal's structure, with its cell estimated from like compounds, by learned potentials and a fit to DFT's volumes"}, "ground_state": {"method": "r²SCAN+rVV10", "program": "dft", "energy_above_hull_meV_per_atom": 15, "magnetic_order": "none"}, "notes_on_the_results": {"notes": ["Every transition is moved up by 0.25 eV, which without the coupling would make the least direct gap 3.62 eV, as in HSE06. The coupling narrows r²SCAN's least direct gap by 0.87 eV, to 2.50 eV, which the shift makes 2.75 eV. It narrows r²SCAN's band gap by 0.87 eV, and the same change turns the 3.62 eV in HSE06 into 2.75 eV.", "The polarisations' onsets lie close together: their spread, from where one reaches 1 per μm to where all do, is 0.01 eV.", "Up to 10 eV, the mean ε₂, smoothed by 0.1 eV, has peaks of 5.2 at 5.5 eV and 4.1 at 7.7 eV.", "Sunlight (AM1.5G) offers 3.5 mA/cm² above the band gap of 2.75 eV, of which a film 500 nm thick on a mirror, with no reflection at its front, absorbs 3.2. With only the radiative loss of a perfect absorber with that gap, a film's efficiency would be 7.2%.", "Without the coupling, by the same functional and shift, absorption would reach 1 per μm at 3.62 eV, which is at its band gap of 3.62 eV; the index at 589 nm would be 1.94; the Abbe number would be 18.0; a film's efficiency would be 0.8%."]}, "run_times": {"this_property": ["r²SCAN single point, 2 runs (4 atoms): 5 s (64 k-points) and 9 s (256 k-points) on 4 vCPUs (Intel Xeon).", "r²SCAN single point with band energies, 2 runs (4 atoms, 64 k-points): 7 s (bands at 3 k-points) and 12 s (bands at 56 k-points) on 4 vCPUs (Intel Xeon).", "HSE06 single point (4 atoms, 32 k-points): 4 s on 16 vCPUs (AMD EPYC).", "r²SCAN+SOC single point with band energies (4 atoms, 64 k-points, with a search for the band edges over many further k-points): 11 s on 16 vCPUs (AMD EPYC).", "r²SCAN+SOC single point with independent-particle optics (4 atoms, 81 k-points, 10,125-point k-mesh for the optics, 60 empty bands): 26 min on 16 vCPUs (Intel Xeon).", "r²SCAN single point with independent-particle optics (4 atoms, 81 k-points, 10,125-point k-mesh for the optics, 30 empty bands): 2.8 min on 16 vCPUs (Intel Xeon).", "r²SCAN single point with independent-particle optics (4 atoms, 108 k-points, 30 empty bands, k·p interpolation between the k-points): 2.9 min on 4 vCPUs (Intel Xeon).", "Together these used 7.9 vCPU-hours."]}}